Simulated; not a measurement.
{"formula": "BiCuOSe", "space_group": "P4/nmm", "property": "relaxed structure and ground state", "method": {"name": "HSEsol", "program": "dft", "in_general": "The crystal is relaxed with density functional theory in a plane-wave PAW code, using HSEsol, a hybrid of PBEsol with a quarter of exact exchange at short range, with spin. DFT starts from a learned potential's guess (PET-MAD or PET-OMat) where that lies near the starting structure, and from the starting structure too where the guess goes far. A few collinear magnetic orders are tried wherever a moment survives, and the relaxation keeps the starting symmetry unless such an order lowers it. All this is at 0 K, for perfectly ordered crystals, without zero-point energy, spin–orbit coupling, a Hubbard U or long-range dispersion forces. Here r²SCAN relaxes each crystal first and searches its magnetic orders. HSEsol then relaxes it again on a coarser k-mesh, and its energy is corrected to the usual mesh by the change that r²SCAN shows between the two. In HSE06, where we tested it, that leaves an error of about 2 meV per atom in an insulator, and up to 20 in a metal. Where both functionals give a crystal no moments and a gap of over 0.15 eV, and r²SCAN shows that the coarser mesh displaces its structure, that is corrected in the same way.", "caveats": ["Spin–orbit coupling, which is left out, may narrow or close this gap. In our tests on 266 insulators with bismuth, pooled over methods from PBE and r²SCAN to hybrids and G₀W₀, it took 0.45 eV off the gap in the median, and up to 1.7.", "HSEsol keeps HSE06's screening length, which HSE06's authors chose partly by its agreement with 13 solids' measured band gaps, and this crystal may have been among them."]}, "structure": {"origin_choice": 2, "cell": {"a": 3.878, "c": 8.888}, "sites": [["Bi", "2c", 0.25, 0.25, 0.3605], ["Cu", "2a", 0.75, 0.25, 0], ["O", "2b", 0.75, 0.25, 0.5], ["Se", "2c", 0.25, 0.25, 0.8246]], "relaxed_in": "HSEsol", "starting_structure": "a calculated one from the Materials Project", "before_relaxation": {"space_group": "P4/nmm", "origin_choice": 2, "cell": {"a": 3.95, "c": 9.068}, "sites": [["Bi", "2c", 0.25, 0.25, 0.3602], ["Cu", "2a", 0.75, 0.25, 0], ["O", "2b", 0.75, 0.25, 0.5], ["Se", "2c", 0.25, 0.25, 0.8272]]}}, "values": {"volume_Å3_per_atom": 16.71, "density_g_per_cm3": 9.13, "formation_energy_eV_per_atom": -0.735, "band_gap_eV": 1.12, "least_direct_gap_eV": 1.29, "magnetic_order": "none"}, "notes_on_the_results": {"notes": ["Relaxed BiCuOSe: space group P4/nmm, 8 atoms in the primitive cell, 16.71 Å³ per atom, 9.13 g/cm³", "Neighbours: Bi has 4 O at 2.30 Å and 4 Se at 3.20 Å. Cu has 4 Se at 2.49 Å and 4 Cu at 2.74 Å [CuSe₄ tetrahedron, angles 102 to 113°]. O has 4 Bi at 2.30 Å. Se has 4 Cu at 2.49 Å and 4 Bi at 3.20 Å. The shortest Bi–Bi distance is 3.70 Å and Bi–Cu 3.75 Å.", "Formation energy: −0.735 eV per atom, from rhombohedral Bi (space group R-3m), fcc Cu (space group Fm-3m), O₂ molecules and trigonal Se (space group P3_121).", "Magnetism: no moments. No lower state with moments came from a search in r²SCAN, or from a start with high spins in HSEsol.", "r²SCAN had relaxed the crystal to 17.32 Å³ per atom.", "Band gap (HSEsol): 1.12 eV, indirect, from a point near k = (0.19, 0.17, 0.01) to Z. The least direct gap is 1.29 eV, at Z. Spin–orbit coupling, which is left out, may narrow or close this gap. In our tests on 266 insulators with bismuth, pooled over methods from PBE and r²SCAN to hybrids and G₀W₀, it took 0.45 eV off the gap in the median, and up to 1.7. On this structure r²SCAN's gap is 0.63 eV, and its least direct gap is 0.77 eV. Here k is in the reciprocal axes of the conventional cell."]}, "run_times": {"this_calculation": ["r²SCAN single point, 4 runs (8 atoms): from 6 s (64 k-points) to 12 s (512 k-points) on 4 vCPUs (AMD EPYC), summing to 35 s.", "r²SCAN relaxation, 2 runs (8 atoms): 8 s (128 k-points, 6 steps) and 16 s (256 k-points, 5 steps) on 4 vCPUs (AMD EPYC).", "HSEsol single point, 5 runs (8 atoms): from 27 s (64 k-points) to 3.0 min (64 k-points, spin-polarised) on 16 vCPUs, summing to 6.1 min.", "PBEsol+U single point (8 atoms, 16 k-points, spin-polarised): 6 s on 4 vCPUs (AMD EPYC).", "HSEsol relaxation (8 atoms, 64 k-points, 7 steps): 2.2 min on 16 vCPUs (AMD EPYC).", "r²SCAN single point with band energies, 3 runs (8 atoms, 192 k-points): from 8 s (bands at 18 k-points) to 16 s (bands at 102 k-points) on 4 vCPUs (AMD EPYC), summing to 34 s.", "HSEsol single point with band energies (8 atoms, 147 k-points, bands at 6 k-points): 88 s on 16 vCPUs (Intel Xeon).", "Together these used 2.7 vCPU-hours."]}}